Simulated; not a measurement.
{"material": "amorphous SiO₂/largely crystalline HfO₂ with an oxide layer of 50% Ge and 50% Ho", "family": "dipole layers between amorphous silica and largely crystalline hafnia", "design": {"dopant": "Ho", "codopant": "Ge", "share": 50}, "added_cations_1e14_per_cm2": {"Ge": 3.63, "Ho": 3.63}, "method": "Learned potentials made this structure. NEP89 quenched the two films, and PET-MAD relaxed them, and then, with every mass set to 25 u, melted the middle of the stack at 5000 K, held it at 3200 K for 4.5 ps, cooled it to 1400 K in 9 ps and then to 100 K, and relaxed it. r²SCAN in our DFT code at 500 eV (PAW, Γ point, dipole correction) then relaxed it for up to 12 steps, towards 0.12 eV/Å. Atoms tagged 0 stayed where the potentials put them, and those tagged 2 moved as one body. The undoped stacks' and crystalline oxides' values were calculated beforehand in our DFT code, with the same PAW files. A threshold shift is the vacuum step of a blank, which is the same stack with a layer of HfO₂, less this stack's. The learned potential is poor for open 4f shells, so it melted Y in place of Ho, and only the DFT relaxation tells the two apart. There Ho is trivalent, with its 4f electrons held in the core, so their levels are left out of the gap.", "check_against_measurements": "This method missed its check: for six elements, differences between mean shifts were 0.32 V off, where 0.25 was allowed and predicting no change gives 0.44. That supports a large change's direction, and not its size. The other quantities are unchecked. No measured shift was compared for Ge. No measured shift was compared for Ho.", "limits": "There is no silicon channel, gate metal or fixed charge, and the layer was put at the interface by hand. The potentials have no explicit long-range electrostatics. PET-MAD's energies favour large dipoles more than r²SCAN's do, so it probably exaggerates differences between layers. The slab's free faces can set its gap. The melt's height is fixed by an assumed volume for each oxide, which the added thickness mostly repeats.", "note": "This is one small glass. Its step scatters from glass to glass by 0.6 to 1.2 V, depending on the layer, so only the mean of many is a prediction. A state's shares are as our DFT code divides it among the atoms, and another division would give other shares.", "caution": "Some of these results are doubtful; see the notes after them.", "zero_of_the_shifts": "The blank only adds HfO₂ to HfO₂, which should shift nothing, yet its vacuum step lies 0.26 ± 0.05 V from that of the stack with no layer, for an unknown cause. So the zero of these shifts is unsure by about that much, and those from the blank were mostly more negative than the measured ones. This layer's mean shift is negative from the blank and positive from the stack with no layer, so the calculation doesn't show which way it moves a threshold.", "threshold_shift_of_all_cells_V": {"mean": -0.225, "standard_error": 0.069, "cells": 126, "mean_from_the_stack_with_no_layer": 0.033}, "r2SCAN": {"vacuum_step_hafnia_less_silica_eV": -1.691, "slab_gap_eV": 4.149, "highest_filled_state_shares": {"O": 0.96, "Si": 0.03, "Hf": 0.0, "Ge": 0.0, "Ho": 0.01}, "lowest_empty_state_shares": {"O": 0.55, "Si": 0.02, "Hf": 0.2, "Ge": 0.19, "Ho": 0.05}, "threshold_shift_V": -0.138, "largest_force_left_eV_per_angstrom": 0.119, "dopants": {"Ge": {"effective_coordination_number": 4.17, "oxygen_bond_angstrom": 1.781, "share_of_its_oxygens_on_Si": 0.31, "share_of_its_oxygens_on_Hf": 0.44}, "Ho": {"effective_coordination_number": 5.04, "oxygen_bond_angstrom": 2.244, "share_of_its_oxygens_on_Si": 0.44, "share_of_its_oxygens_on_Hf": 0.38}}, "Si_O_Si_bridges": 41, "oxygens_on_one_Si": 14, "O_O_bonds": 0}, "structure_from_the_learned_potentials": {"cell_angstrom": [10.5, 10.5, 29.0], "elements": "O O Si O O Si O O O O Si Si O Si O O Si Si Si O Si O O O Si Si O O O O Si Si O O O O Si O O O O O Si O Si Si O Si O O O O Si O O O O O O O O Si O Si Si Si O O Si O O O O O Hf O O O O O O Hf Hf Hf Hf O Hf Hf O O O O O O O Hf O Hf O O O O O O Hf O Hf Hf O O Hf O Hf O O O O O Hf Hf Hf O O Hf O O O Hf O O O Hf Hf O O Hf O O O O Hf Hf O O O Ge Ge O O O O Ho O O Ho O O Ho Ge O O O O Ho O Ge", "tags": "1001110011011110011100101001010001101000000101000011000101100111111101012112212121111221111122222121122112221122212211111111222211122122121122221111111111111111111111", "positions_angstrom": [[0.267, 5.731, 11.512], [4.109, 6.675, 7.356], [1.584, 4.051, 7.879], [6.54, 8.275, 13.573], [6.619, 4.626, 11.35], [0.941, 4.315, 10.942], [2.352, 7.379, 5.603], [8.678, 5.124, 7.496], [3.076, 1.852, 9.955], [8.58, 3.738, 9.544], [1.629, 8.667, 6.323], [10.229, 3.062, 15.123], [2.214, 0.16, 13.587], [1.951, 8.536, 9.583], [8.776, 8.04, 12.038], [1.655, 8.47, 7.949], [7.398, 9.168, 8.412], [5.047, 8.89, 13.792], [6.932, 0.352, 10.665], [3.103, 6.161, 12.78], [3.836, 0.393, 6.181], [2.869, 3.189, 7.411], [4.148, 8.529, 12.483], [0.127, 3.354, 7.715], [3.726, 7.147, 11.693], [7.943, 5.652, 6.132], [7.91, 9.407, 5.312], [0.623, 7.826, 13.409], [6.96, 10.434, 7.492], [2.747, 7.367, 10.386], [5.672, 6.67, 7.776], [6.789, 10.482, 5.871], [5.194, 10.15, 5.631], [2.932, 9.818, 9.777], [7.007, 10.245, 12.151], [5.534, 3.272, 6.537], [7.037, 4.127, 12.83], [0.074, 8.82, 5.835], [6.182, 8.06, 8.471], [6.534, 6.389, 6.444], [7.602, 4.289, 5.26], [2.514, 9.981, 5.929], [3.943, 3.288, 6.182], [5.419, 0.516, 10.058], [9.007, 8.393, 6.038], [7.819, 9.027, 12.934], [3.984, 0.674, 7.786], [2.973, 6.073, 6.35], [8.116, 2.613, 7.163], [3.692, 1.853, 5.427], [0.518, 8.516, 10.436], [1.55, 4.492, 9.451], [9.042, 3.619, 8.01], [3.614, 4.779, 5.527], [7.008, 1.477, 5.227], [5.049, 6.561, 10.959], [8.846, 6.849, 5.485], [2.2, 3.739, 11.793], [10.447, 3.011, 10.992], [8.65, 8.45, 7.636], [5.913, 5.393, 8.744], [3.887, 0.57, 9.399], [7.899, 1.646, 10.722], [8.83, 2.955, 10.934], [3.435, 2.908, 11.134], [5.488, 5.15, 10.321], [8.492, 3.504, 12.434], [4.382, 3.986, 10.384], [7.038, 2.917, 5.997], [7.76, 9.732, 9.836], [1.665, 5.462, 7.101], [8.615, 9.887, 14.053], [0.507, 5.974, 23.767], [0.138, 6.233, 16.574], [2.946, 4.05, 19.533], [8.147, 7.715, 21.758], [5.427, 0.72, 21.953], [3.574, 5.948, 20.004], [8.192, 2.463, 23.713], [8.432, 7.152, 15.335], [0.502, 2.474, 23.772], [7.922, 0.727, 19.599], [4.704, 6.917, 16.637], [7.884, 5.285, 15.818], [0.082, 9.514, 18.55], [0.5, 9.476, 23.773], [6.899, 4.214, 23.34], [2.689, 7.762, 19.675], [6.081, 5.4, 16.536], [0.326, 2.917, 16.615], [9.328, 0.711, 18.188], [6.275, 7.816, 17.938], [8.147, 4.212, 21.754], [8.191, 9.46, 23.718], [5.426, 4.219, 21.95], [1.649, 7.725, 23.344], [0.177, 0.722, 21.956], [5.325, 9.464, 18.545], [2.897, 7.731, 21.757], [4.163, 2.394, 20.092], [3.678, 8.078, 17.953], [8.147, 0.711, 21.76], [5.426, 7.723, 21.952], [8.806, 4.911, 17.873], [5.313, 2.203, 18.052], [0.174, 7.724, 21.957], [4.311, 2.47, 22.239], [6.898, 7.715, 23.343], [6.751, 9.406, 20.0], [6.993, 5.247, 13.989], [1.647, 0.724, 23.347], [8.196, 5.959, 23.713], [9.562, 2.469, 22.241], [9.403, 6.013, 20.016], [5.75, 2.468, 23.767], [2.943, 9.476, 23.717], [0.174, 9.122, 16.337], [1.551, 9.495, 19.943], [7.711, 7.654, 19.593], [2.723, 0.691, 19.634], [0.188, 2.331, 18.449], [9.29, 2.565, 20.029], [4.052, 0.592, 18.09], [7.898, 4.364, 19.675], [2.898, 4.222, 21.754], [2.948, 5.974, 23.708], [2.945, 2.478, 23.716], [9.564, 5.968, 22.241], [0.913, 7.346, 18.81], [9.278, 9.507, 20.11], [3.46, 2.308, 14.984], [9.56, 9.471, 22.244], [6.896, 0.714, 23.344], [6.835, 2.678, 19.326], [5.754, 5.968, 23.764], [4.315, 5.971, 22.235], [1.016, 4.508, 18.772], [0.176, 4.219, 21.956], [6.758, 5.925, 19.857], [3.432, 5.682, 15.731], [1.652, 4.222, 23.342], [4.31, 9.472, 22.242], [5.749, 9.468, 23.771], [2.897, 0.728, 21.76], [6.138, 2.458, 16.254], [10.466, 7.502, 11.799], [10.43, 5.838, 18.422], [1.668, 2.417, 19.838], [6.237, 2.907, 13.552], [8.613, 3.473, 15.338], [4.017, 3.751, 17.862], [1.697, 5.924, 14.349], [9.931, 1.577, 14.512], [5.038, 0.025, 14.057], [7.525, 1.544, 14.675], [1.295, 0.639, 18.123], [9.023, 8.005, 18.013], [0.347, 10.084, 14.306], [3.62, 1.126, 13.747], [6.596, 0.462, 18.061], [4.056, 9.43, 20.144], [4.601, 8.196, 15.19], [4.099, 2.018, 12.295], [4.798, 3.888, 15.23], [0.5, 4.188, 14.303], [9.658, 7.706, 16.378]]}, "structure_after_r2SCAN": {"cell_angstrom": [10.5, 10.5, 29.0], "elements": "O O Si O O Si O O O O Si Si O Si O O Si Si Si O Si O O O Si Si O O O O Si Si O O O O Si O O O O O Si O Si Si O Si O O O O Si O O O O O O O O Si O Si Si Si O O Si O O O O O Hf O O O O O O Hf Hf Hf Hf O Hf Hf O O O O O O O Hf O Hf O O O O O O Hf O Hf Hf O O Hf O Hf O O O O O Hf Hf Hf O O Hf O O O Hf O O O Hf Hf O O Hf O O O O Hf Hf O O O Ge Ge O O O O Ho O O Ho O O Ho Ge O O O O Ho O Ge", "tags": "1001110011011110011100101001010001101000000101000011000101100111111101012112212121111221111122222121122112221122212211111111222211122122121122221111111111111111111111", "positions_angstrom": [[0.255, 5.61, 11.444], [4.109, 6.675, 7.356], [1.584, 4.051, 7.879], [6.627, 8.201, 13.162], [6.752, 4.519, 11.232], [0.991, 4.218, 10.917], [2.352, 7.379, 5.603], [8.678, 5.124, 7.496], [3.135, 1.833, 9.928], [8.676, 3.812, 9.552], [1.629, 8.667, 6.323], [10.388, 2.82, 14.805], [2.351, -0.036, 13.48], [2.061, 8.491, 9.54], [8.96, 8.056, 11.932], [1.655, 8.47, 7.949], [7.398, 9.168, 8.412], [5.167, 8.778, 13.571], [7.007, 0.357, 10.652], [3.046, 6.123, 12.573], [3.836, 0.393, 6.181], [2.869, 3.189, 7.411], [4.166, 8.469, 12.338], [0.127, 3.354, 7.715], [3.788, 7.081, 11.553], [7.943, 5.652, 6.132], [7.91, 9.407, 5.312], [0.71, 7.637, 13.406], [6.96, 10.434, 7.492], [2.947, 7.287, 10.159], [5.672, 6.67, 7.776], [6.789, 10.482, 5.871], [5.194, 10.15, 5.631], [2.996, 9.792, 9.782], [7.357, 10.432, 12.197], [5.534, 3.272, 6.537], [7.11, 3.977, 12.701], [0.074, 8.82, 5.835], [6.182, 8.06, 8.471], [6.534, 6.389, 6.444], [7.602, 4.289, 5.26], [2.514, 9.981, 5.929], [3.943, 3.288, 6.182], [5.466, 0.476, 10.103], [9.007, 8.393, 6.038], [7.983, 8.983, 12.842], [3.984, 0.674, 7.786], [2.973, 6.073, 6.35], [8.116, 2.613, 7.163], [3.692, 1.853, 5.427], [0.708, 8.421, 10.488], [1.618, 4.457, 9.448], [9.042, 3.619, 8.01], [3.614, 4.779, 5.527], [7.008, 1.477, 5.227], [5.185, 6.481, 11.012], [8.846, 6.849, 5.485], [2.239, 3.661, 11.787], [10.537, 2.878, 10.898], [8.65, 8.45, 7.636], [5.913, 5.393, 8.744], [3.94, 0.542, 9.399], [7.964, 1.634, 10.444], [8.923, 2.878, 10.835], [3.483, 2.857, 11.129], [5.562, 5.092, 10.309], [8.56, 3.3, 12.361], [4.44, 3.951, 10.425], [7.038, 2.917, 5.997], [7.74, 9.643, 9.875], [1.665, 5.462, 7.101], [8.692, 9.655, 14.124], [0.891, 5.685, 23.452], [0.508, 6.037, 16.268], [3.293, 3.767, 19.204], [8.532, 7.426, 21.443], [5.811, 0.431, 21.638], [3.933, 5.656, 19.677], [8.576, 2.175, 23.398], [8.661, 6.867, 15.121], [0.886, 2.185, 23.457], [8.3, 0.453, 19.296], [5.014, 6.679, 16.35], [8.089, 5.013, 15.621], [0.449, 9.216, 18.257], [0.884, 9.188, 23.459], [7.284, 3.926, 23.025], [3.057, 7.477, 19.378], [6.321, 5.097, 16.405], [0.554, 2.547, 16.252], [9.697, 0.411, 17.896], [6.642, 7.539, 17.642], [8.532, 3.924, 21.44], [8.576, 9.171, 23.404], [5.811, 3.931, 21.635], [2.034, 7.436, 23.03], [0.561, 0.433, 21.641], [5.706, 9.188, 18.248], [3.282, 7.442, 21.443], [4.533, 2.122, 19.778], [4.032, 7.818, 17.668], [8.532, 0.423, 21.445], [5.811, 7.434, 21.637], [9.164, 4.668, 17.562], [5.672, 1.904, 17.802], [0.559, 7.436, 21.643], [4.696, 2.182, 21.924], [7.282, 7.426, 23.028], [7.119, 9.129, 19.707], [7.101, 5.089, 13.857], [2.032, 0.436, 23.033], [8.581, 5.67, 23.398], [9.947, 2.18, 21.927], [9.795, 5.706, 19.717], [6.135, 2.179, 23.452], [3.327, 9.187, 23.403], [0.458, 8.883, 16.078], [1.923, 9.209, 19.644], [8.071, 7.377, 19.299], [3.081, 0.403, 19.32], [0.552, 2.031, 18.113], [9.675, 2.276, 19.711], [4.419, 0.298, 17.801], [8.279, 4.083, 19.373], [3.282, 3.934, 21.439], [3.332, 5.686, 23.393], [3.329, 2.189, 23.401], [9.949, 5.68, 21.926], [1.285, 7.052, 18.524], [9.645, 9.21, 19.808], [3.587, 2.063, 14.973], [9.945, 9.183, 21.93], [7.28, 0.426, 23.03], [7.213, 2.401, 19.049], [6.138, 5.68, 23.449], [4.699, 5.683, 21.921], [1.378, 4.221, 18.391], [0.561, 3.931, 21.641], [7.14, 5.638, 19.579], [3.7, 5.468, 15.485], [2.037, 3.933, 23.028], [4.694, 9.183, 21.928], [6.134, 9.179, 23.456], [3.282, 0.44, 21.446], [6.411, 2.172, 15.994], [10.594, 7.366, 11.774], [10.788, 5.575, 18.102], [2.034, 2.137, 19.513], [6.29, 2.762, 13.38], [8.788, 3.211, 15.117], [4.331, 3.43, 17.528], [1.857, 5.719, 14.255], [10.077, 1.391, 14.085], [5.178, -0.106, 13.875], [7.693, 1.343, 14.329], [1.662, 0.345, 17.812], [9.394, 7.689, 17.738], [0.481, 9.896, 14.121], [3.721, 0.96, 13.674], [6.966, 0.195, 17.782], [4.43, 9.139, 19.842], [4.872, 8.025, 14.971], [4.131, 1.946, 12.271], [4.962, 3.608, 15.145], [0.61, 4.029, 14.065], [9.949, 7.457, 16.059]]}, "notes_on_the_results": {"known_limit": "Where our DFT code holds a lanthanide's 4f shell in the core, it uses pslibrary's PAW files with an added f projector. That projector was set by agreement with VASP, so a repeat in VASP isn't wholly independent. "}, "run_times": ["melt and quench of 2 cells with the learned potential PET-MAD, 64 runs (166 atoms): 2,345 to 5,804 s each on 4 vCPUs (AMD EPYC, Intel Xeon).", "r²SCAN relaxation in our DFT code, 127 runs (166 atoms): 104 to 1,293 s each on 16 vCPUs (AMD EPYC, Intel Xeon).", "HSE06 single point in our DFT code, 4 runs (166 atoms): 643 to 992 s each on 16 vCPUs (AMD EPYC)."]}